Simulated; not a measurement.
{"formula": "Cs2KPaF8", "space_group": "I-4m2", "property": "relaxed structure and formation energy", "method": {"name": "r²SCAN", "program": "dft", "known_error": "On compounds of Pa to Cm in our tests, with or without rVV10, it missed over 50 measured formation enthalpies by 0.07 to 0.08 eV per atom and 147 volumes by 2.2% on average. Its competing phases and elements may have used any of our builds. Put on one zero, their energies agreed within 0.13 meV per atom in nine of ten, but about one magnetic run in fifty ended in another state."}, "notes": ["A learned potential took the relaxation's first steps, and DFT finished it. No distortion of lower symmetry was looked for, except any that an order of spins or orbitals brings, so the crystal may be unstable against one.", "The values with spin–orbit coupling rest on a further run, with no atom moved. All the others leave it out. With Pa to Cm we haven't tested the coupling's effect on the formation energy against measurement, and it can differ much between functionals and between programs.", "The hull is built from a list of measured and predicted phases of these elements, in the same method. Most of those were relaxed by a learned potential and then loosely by DFT, which in a few left the potential's cell as it was.", "In our tests the cohesive energies of Th to Cm missed by up to 1 eV per atom.", "A label such as Cs1 counts that element's sites, in the structure's order.", "The formation energy is relative to bcc Cs, bcc K, tetragonal Pa and F₂ molecules.", "Our list of phases has no other structure of this formula, so none was compared.", "Few compounds of Pa have been made, so a missing competing phase is likelier than usual.", "Protactinium has no stable isotope, so this crystal is radioactive.", "Where empty 5f levels set the gap, that in r²SCAN can be far narrower than a hybrid functional's, and we haven't tested it against measurement.", "With spin–orbit coupling a gap in r²SCAN is usually too narrow, so it needn't be nearer the real one than the gap without."], "values": {"formation_energy_eV_per_atom": -3.629, "energy_above_hull_meV_per_atom": 20, "cohesive_energy_eV_per_atom": 4.93, "band_gap_eV": 5.06, "gap_is_direct": false, "least_direct_gap_eV": 5.07, "density_g_per_cm3": 4.59, "volume_Å3_per_atom": 20.73, "magnetic_order": "none", "formation_energy_with_spin_orbit_eV_per_atom": -3.639, "band_gap_with_spin_orbit_eV": 4.83, "least_direct_gap_with_spin_orbit_eV": 4.83, "dimensions_of_bonding": 3, "is_polar": false, "nearest_neighbours_Å": {"Pa–F": 2.22, "K–F": 2.86, "Cs–F": 2.92}, "neighbours": {"Cs1": "8 F at 2.92 Å [distorted CsF₈ cube]", "Cs2": "8 F at 3.03 Å", "K": "8 F at 2.86 Å [distorted KF₈ cube]", "Pa": "8 F at 2.22 Å [PaF₈ cube]", "F": "1 Pa at 2.22 Å, 1 K at 2.86 Å and 2 Cs at 2.92 and 3.03 Å"}, "lowest_mixture_of_other_formulas": [{"formula": "Cs3PaF8", "space_group": "C2/c", "share_of_atoms": 0.667, "formation_energy_eV_per_atom": -3.641, "structure_is_by_analogy": true}, {"formula": "K3PaF8", "space_group": "I4/mmm", "share_of_atoms": 0.333, "formation_energy_eV_per_atom": -3.665, "structure_is_by_analogy": true}], "energy_above_that_mixture_meV_per_atom": 20}, "structure": {"cell": {"a": 6.439, "c": 12.001}, "sites": [["Cs", "2a", 0, 0, 0], ["Cs", "2c", 0, 0.5, 0.25], ["K", "2b", 0, 0, 0.5], ["Pa", "2d", 0, 0.5, 0.75], ["F", "16j", 0.194, 0.2965, 0.6432]], "relaxed_in": "r²SCAN", "before_relaxation": {"source": "a calculated one from the Alexandria database", "space_group": "I-4m2", "cell": {"a": 6.501, "c": 12.181}, "sites": [["Cs", "2a", 0, 0, 0], ["Cs", "2c", 0, 0.5, 0.25], ["K", "2b", 0, 0, 0.5], ["Pa", "2d", 0, 0.5, 0.75], ["F", "16j", 0.194, 0.2975, 0.6439]]}}, "notes_on_the_results": {"notes": ["No moments survive from a start with parallel spins.", "The band gap is indirect, from the zone-boundary point k = (0.5, 0.5, 0) to Γ. The least direct gap lies at the zone-boundary point k = (0.5, 0.5, 0). Here k is in the reciprocal axes of the conventional cell."]}, "run_times": {"relaxation_and_ground_state": ["The learned potential PET-MAD, first guess at the structure, which DFT may not use (12 atoms): 16 s on 4 vCPUs (Intel Xeon).", "r²SCAN single point, 3 runs (12 atoms): from 7 s (3×3×3 k-mesh) to 26 s (36 k-points, spin-polarised) on 4 vCPUs (Intel Xeon), summing to 47 s.", "r²SCAN relaxation (12 atoms, 36 k-points, 5 steps): 13 s on 4 vCPUs (Intel Xeon).", "r²SCAN single point with band energies, 2 runs (12 atoms, 36 k-points): 24 s (bands at 39 k-points) and 30 s (bands at 40 k-points) on 4 vCPUs (Intel Xeon).", "r²SCAN+SOC single point with band energies, 2 runs (12 atoms, 3×3×3 k-mesh): 10 s (with a search for the band edges over many further k-points) and 13 s (bands at 8 k-points) on 16 vCPUs (Intel Xeon).", "Together these used 15 vCPU-minutes."]}}